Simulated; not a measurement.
{"formula": "Al2Si4O10(O2)", "space_group": "P-1", "property": "refractive index and optical absorption", "method": {"name": "r²SCAN+rVV10 by independent particles, moved to HSE06's gap, without excitons, local fields, phonons or spin–orbit coupling", "program": "dft", "known_error": "In our tests on 54 crystals with direct gaps over 1.2 eV, it missed the refractive index measured below the gap by 3% on average, while Abbe numbers were about a quarter too high, and absorption near the edge was often only half the measured."}, "notes": ["Local fields would lower the index and the absorption most for light polarised perpendicular to its layers. In our tests on four layered semiconductors, that index less the one within the layers was 0.2 to 0.6 too high, so a large birefringence may be half the real one, and a small one many times too small or of the wrong sign.", "Coordinates of k are in the reciprocal axes of the conventional cell.", "The remaining notes are on the crystal's structure and ground state.", "The gap in r²SCAN+rVV10 is typically 20 to 30% too narrow, by our tests."], "structure": {"cell": {"a": 5.214, "b": 5.222, "c": 9.274, "alpha": 85.96, "beta": 79.53, "gamma": 60.08}, "sites": [["Al", "2i", 0.1857, 0.1854, -0.0002], ["Si", "2i", 0.2394, 0.5065, 0.7033], ["Si", "2i", 0.4151, 0.1499, 0.2978], ["O", "2i", 0.0569, 0.9217, 0.072], ["O", "2i", 0.0624, 0.2839, 0.3643], ["O", "2i", 0.1394, 0.4959, 0.8802], ["O", "2i", 0.3937, 0.174, 0.6367], ["O", "2i", 0.4724, 0.6288, 0.6655], ["O", "2i", 0.4591, 0.1028, 0.1205]], "relaxed_in": "r²SCAN+rVV10", "starting_structure": "a calculated one from the Alexandria database"}, "values": {"refractive_index_at_long_wavelengths": 1.53, "electronic_permittivity": 2.35, "refractive_index_at_589_nm": 1.54, "refractive_index_at_589_nm_by_polarisation": {"at 27° from a": 1.53, "at 61° from b": 1.53, "at 28° from c": 1.58}, "birefringence_at_long_wavelengths": 0.049, "birefringence_at_589_nm": 0.051, "abbe_number": 95, "onset_of_direct_absorption_at_1_per_μm_eV": 6.98, "onset_above_band_gap_eV": 1.27, "onset_of_direct_absorption_at_10_per_μm_eV": 9.49, "direct_absorption_at_589_nm_per_μm": 0, "efficiency_of_an_ideal_solar_cell_0.5_μm_thick_by_direct_absorption_percent": 0.0}, "ground_state": {"method": "r²SCAN+rVV10", "program": "dft", "energy_above_hull_meV_per_atom": 82, "magnetic_order": "none"}, "notes_on_the_results": {"notes": ["Every transition is moved up by 1.84 eV, which makes the least direct gap 5.73 eV, as in HSE06. That is also its band gap, to within 0.02 eV.", "The transition across r²SCAN+rVV10's least direct gap, at the zone-boundary point k = (0, 0, 0.5), is weak: its Kane energy 2|p|²/m is 0.01 eV, as a mean over polarisations. No transition at that point up to 3.0 eV higher has a mean Kane energy of 1 eV.", "Direct absorption that is under 1 per μm, but can still matter in a thick piece, begins at the least direct gap of 5.73 eV.", "Some polarisation reaches 1 per μm at 5.76 eV, and each has done so by 7.11 eV. But they don't all reach it at once until 8.17 eV.", "Up to 13 eV, the mean ε₂, smoothed, has a peak of 2.4 at 10.8 eV.", "The onsets share the error of HSE06's gap. In our tests on crystals other than halides to which it gave 4 to 6 eV, HSE06 missed 14 measured band gaps by 0.4 eV on average, nearly always too narrow, and 28 edges of absorption by as much, either way."]}, "run_times": {"this_property": ["HSE06 single point with band energies (18 atoms, 32 k-points, bands at 2 k-points): 11 s on 16 vCPUs (AMD EPYC).", "r²SCAN+rVV10 single point with independent-particle optics, 2 runs (18 atoms, 108 k-points): 12 s (1 k-point for the optics, 30 empty bands) and 69 s (50 empty bands) on 16 vCPUs (AMD EPYC).", "Together these used 25 vCPU-minutes."]}}